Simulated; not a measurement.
{"formula": "LaBi3Se6", "space_group": "P2_1/m", "property": "point defect", "of": {"defect": "Bi on Se's site", "site": ["Se", "2e", 0.5723, 0.25, 0.3958]}, "method": {"name": "HSE06 supercell at one k-point, with the atoms held where r²SCAN+rVV10 left them after a search in PBEsol, and corrected for its size", "program": "VASP 6.6.1, with our DFT code for the band gap and the permittivities, and pydefect 0.10.1 for the correction"}, "notes": ["Only the nearest neighbours are listed, so longer bonds may be left out.", "The remaining notes are on the crystal's structure and ground state.", "Without spin–orbit coupling, the gap in r²SCAN+rVV10 of a compound of Pb, Bi or Po can be far wider than the real one, as it is in PbTe and Bi₂Te₃.", "With spin–orbit coupling a gap in r²SCAN+rVV10 is usually too narrow, so it needn't be nearer the real one than the gap without."], "caution": "The crystal's structure or ground state is in some doubt; see the notes after the results.", "structure": {"cell": {"a": 12.213, "b": 4.164, "c": 12.117, "beta": 108.36}, "sites": [["La", "2e", 0.1918, 0.25, 0.0419], ["Bi", "2e", 0.3385, 0.25, 0.4434], ["Bi", "2e", 0.5978, 0.25, 0.1505], ["Bi", "2e", 0.9711, 0.25, 0.6905], ["Se", "2e", 0.1193, 0.25, 0.4758], ["Se", "2e", 0.2439, 0.25, 0.8015], ["Se", "2e", 0.5723, 0.25, 0.3958], ["Se", "2e", 0.6065, 0.25, 0.9229], ["Se", "2e", 0.7701, 0.25, 0.7508], ["Se", "2e", 0.9669, 0.25, 0.1111]], "relaxed_in": "r²SCAN+rVV10", "starting_structure": "a calculated one from the Alexandria database"}, "values": {"host_band_gap_eV": 1.57, "stable_charges": [1, 0, -1], "transition_levels": [{"charges": "+1/0", "above_valence_band_eV": 0.15, "below_conduction_band_eV": 1.42}, {"charges": "0/-1", "above_valence_band_eV": 0.41, "below_conduction_band_eV": 1.16}]}, "ground_state": {"method": "r²SCAN+rVV10", "program": "our DFT code", "energy_above_hull_meV_per_atom": 3, "magnetic_order": "none"}, "notes_on_the_results": {"notes": ["Charges from +1 to −1 were calculated, in a supercell of 60 atoms whose images lie 12.1 Å apart. There, at one mean-value k-point, away from Γ, VASP relaxed eleven defect structures with PBEsol, and then, with r²SCAN+rVV10, the best at each charge that the defect held. A relaxation stops, often at its first step in the second functional, once it is predicted to gain under 4 meV more in the first or 8 meV in the second, and that gain is counted. One that runs out of steps may have up to 50 meV left. The size correction (after Kumagai and Oba) uses a static permittivity of 24 to 43 by axis. Of three sites it is on the one that is lowest at a charge of −1, by 0.55 and 1.16 eV in PBEsol. Its other charges were started only there, and on another site its levels may differ. Of the six sites that Se has, only three were calculated.", "VASP then ran HSE06 on four of the defect's structures and on the perfect cell, with the atoms held. Those are the states that were stable in r²SCAN or might become so, and the hybrid hasn't tested any other charge. The valence-band top is the perfect cell's highest level, moved by r²SCAN's step from its k-point to the true top, and the gap of 1.6 eV is HSE06's by our DFT code. These values leave out spin–orbit coupling, which narrows the ground state's gap by 0.72 eV.", "As the Fermi level rises through the gap, the defect's charge goes from +1 to 0, then −1. (+1/0) lies 0.15 eV above the valence-band top and 1.42 eV below the conduction-band bottom. (0/−1) lies 0.41 eV above the valence-band top and 1.16 eV below the conduction-band bottom.", "Counting from the valence-band top, the study from r²SCAN+rVV10's energies, in the same gap, has (+1/0) at 0.03 eV; (0/−1) at 0.41 eV. Not all of that study's levels are settled.", "At a charge of −1, it has 4 Bi at 3.01 to 3.11 Å, where Se had 4 Bi at 2.83 to 3.09 Å, and lies 0.3 Å off the site. At a charge of 0, with one unpaired electron and 51% of the atoms' spin on one Bi, it has 4 Bi at 3.03 to 3.20 Å, where Se had 4 Bi at 2.83 to 3.09 Å, and lies 0.3 Å off the site. At a charge of +1, it has 1 Se at 2.92 Å and 4 Bi at 3.02 to 3.41 Å, where Se had 4 Bi at 2.83 to 3.09 Å, and lies 0.6 Å off the site.", "The remaining notes are on the crystal's structure and ground state.", "The ground state's band edges weren't searched for again with spin–orbit coupling, so its gap with that may be too wide."], "on_the_method": {"known_error": "This sort of defect wasn't checked systematically, but donors' levels deeper than 0.1 eV were 0.3 eV from measured ones on average, and anion vacancies' 0.5 eV."}}, "run_times": {"this_property": ["Our DFT code, r²SCAN single point (20 atoms, 18 k-points): 16 s on 4 vCPUs (AMD EPYC).", "Our DFT code, r²SCAN single point (20 atoms, 81 k-points): 19 s on 16 vCPUs (Intel Xeon).", "Our DFT code, r²SCAN single point with band energies, 2 runs (20 atoms, 18 k-points): 16 s (bands at 34 k-points) and 33 s (bands at 67 k-points) on 16 vCPUs (AMD EPYC).", "Our DFT code, r²SCAN single point with band energies, 2 runs (20 atoms): 26 s (18 k-points, bands at 11 k-points) and 33 s (36 k-points, bands at 4 k-points) on 4 vCPUs (AMD EPYC).", "Our DFT code, HSE06 single point with band energies (20 atoms, 36 k-points, bands at 4 k-points): 94 min on 32 vCPUs (AMD EPYC).", "Our DFT code, r²SCAN DFPT Γ-point phonons, permittivity and Born charges with their ground state (20 atoms, 48 k-points, further k-points of its own for the field's response): 6.4 min on 16 vCPUs (AMD EPYC).", "pydefect, finite-size charge corrections, 17 runs: 2 to 3 s each on 4 vCPUs (AMD EPYC), summing to 35 s.", "Its runs, timed or not, include those on the perfect crystal, and the semilocal search for the defect's structures."]}}